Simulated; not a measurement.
{"formula": "Pd2Sn", "space_group": "Pnma", "property": "plasma frequency and Fermi velocity", "method": {"name": "r²SCAN", "program": "The DFT code and BoltzTraP2 26.3.1", "known_error": "In our tests on 28 metals, its plasma frequencies missed the measured ones by 13% in the median and were mostly too high, most of all in the magnets Fe and FeSn, at 1.7 and 2.6 times the measured."}, "notes": ["BoltzTraP2 interpolated the bands from 1176 irreducible k-points. The sums over the Fermi surface are at 300 K, without spin–orbit coupling. The plasma frequency is Drude's, unscreened. All electrons are taken to have one mean free path λ, which isn't calculated. Correlations that make electrons heavier are left out."], "values": {"plasma_frequency_eV": 4.93, "rms_fermi_velocity_1e5_m_per_s": 6.55, "resistivity_times_mean_free_path_1e-16_ohm_m2": 14.3, "lowest_plasma_frequency_eV": 4.38, "highest_plasma_frequency_eV": 5.41, "resistivity_times_mean_free_path_along_best_axis_1e-16_ohm_m2": 12.2, "resistivity_times_mean_free_path_along_worst_axis_1e-16_ohm_m2": 18.2}, "structure": {"cell": {"a": 5.715, "b": 4.329, "c": 8.156}, "sites": [["Pd", "4c", 0.0467, 0.25, 0.2082], ["Pd", "4c", 0.1717, 0.25, 0.5609], ["Sn", "4c", 0.2053, 0.25, 0.8887]], "relaxed_in": "r²SCAN", "starting_structure": "a calculated one from the Materials Project"}, "ground_state": {"method": "r²SCAN", "program": "dft", "energy_above_hull_meV_per_atom": 0, "magnetic_order": "none"}, "notes_on_the_results": {"notes": ["The plasma frequency is 5.41 eV along b, 4.94 along a and 4.38 along c, with a root mean square of 4.93.", "The resistivity times λ is 12.2 × 10⁻¹⁶ Ω m² along b, 13.8 along a and 18.2 along c, with a harmonic mean of 14.3."]}, "run_times": {"this_property": ["r²SCAN single point with band energies, 8 runs (12 atoms, 240 k-points): from 15 s (bands at 75 k-points) to 58 s (bands at 588 k-points) on 16 vCPUs, summing to 4.1 min.", "BoltzTraP2, band interpolation and Boltzmann transport, 4 runs (12 atoms): from 6 s (6 bands, 75 irreducible k-points) to 12 s (8 bands, 1,176 irreducible k-points) on 4 vCPUs (AMD EPYC), summing to 33 s.", "Together these used 68 vCPU-minutes."]}}